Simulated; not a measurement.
{"formula": "Cs2NaSbF6", "space_group": "R-3m", "property": "relaxed structure and formation energy", "method": {"name": "r²SCAN", "program": "dft", "known_error": "On oxides and halides in our tests, it missed measured formation enthalpies by 0.07 eV per atom and volumes by 1% on average. Its competing phases and elements may have used any of our builds. Put on one zero, their energies agreed within 0.13 meV per atom in nine of ten, but about one magnetic run in fifty ended in another state."}, "notes": ["A learned potential took the relaxation's first steps, and DFT finished it. No distortion of lower symmetry was looked for, except any that an order of spins or orbitals brings, so the crystal may be unstable against one.", "The values with spin–orbit coupling rest on a further run, with no atom moved. All the others leave it out.", "The hull is built from a list of measured and predicted phases of these elements, in the same method. Most of those were relaxed by a learned potential and then loosely by DFT, which in a few left the potential's cell as it was.", "A label such as Cs1 counts that element's sites, in the structure's order.", "The formation energy is relative to bcc Cs, bcc Na, rhombohedral Sb and F₂ molecules.", "The gap of a halide in r²SCAN is typically 25 to 35% too narrow, by our tests.", "With spin–orbit coupling a gap in r²SCAN is usually too narrow, so it needn't be nearer the real one than the gap without."], "structure": {"cell": {"a": 6.488, "c": 32.272}, "sites": [["Cs", "6c", 0, 0, 0.1257], ["Cs", "6c", 0, 0, 0.2815], ["Na", "6c", 0, 0, 0.4045], ["Sb", "3a", 0, 0, 0], ["Sb", "3b", 0, 0, 0.5], ["F", "18h", 0.1523, 0.8477, 0.4573], ["F", "18h", 0.1589, 0.8411, 0.0398]], "relaxed_in": "r²SCAN", "before_relaxation": {"source": "a calculated one from the Open Quantum Materials Database", "space_group": "R-3m", "cell": {"a": 6.297, "c": 31.614}, "sites": [["Cs", "6c", 0, 0, 0.1264], ["Cs", "6c", 0, 0, 0.2826], ["Na", "6c", 0, 0, 0.4059], ["Sb", "3a", 0, 0, 0], ["Sb", "3b", 0, 0, 0.5], ["F", "18h", 0.1588, 0.8412, 0.4575], ["F", "18h", 0.1613, 0.8387, 0.0404]]}}, "values": {"formation_energy_eV_per_atom": -2.775, "energy_above_hull_meV_per_atom": 86, "cohesive_energy_eV_per_atom": 3.8, "band_gap_eV": 4.47, "gap_is_direct": false, "least_direct_gap_eV": 4.51, "density_g_per_cm3": 4.44, "volume_Å3_per_atom": 19.61, "magnetic_order": "none", "formation_energy_with_spin_orbit_eV_per_atom": -2.769, "band_gap_with_spin_orbit_eV": 4.23, "least_direct_gap_with_spin_orbit_eV": 4.27, "dimensions_of_bonding": 3, "is_polar": false, "nearest_neighbours_Å": {"Sb–F": 2.2, "Na–F": 2.21, "Cs–F": 3.09}, "neighbours": {"Cs1 and Cs2": "12 F at 3.09 to 3.55 Å", "Na": "6 F (3 at 2.21 and 3 at 2.42 Å) [NaF₆ octahedron, angles 76 to 101°]", "Sb1 and Sb2": "6 F at 2.20 Å [SbF₆ octahedron, angles 85 to 95°]", "F1 and F2": "1 Sb at 2.20 Å, 1 Na at 2.21 to 2.42 Å and 4 Cs at 3.09 to 3.55 Å"}, "shortest_distances_of_other_pairs_Å": {"Na–Sb": 3.08, "Cs–Na": 3.8, "Cs–Sb": 3.97}, "lowest_mixture_of_other_formulas": [{"formula": "Cs2SbF5", "space_group": "Cmcm", "share_of_atoms": 0.8, "formation_energy_eV_per_atom": -2.838, "structure_is_from": "the Materials Project"}, {"formula": "NaF", "space_group": "Fm-3m", "share_of_atoms": 0.2, "formation_energy_eV_per_atom": -2.951, "structure_is_from": "the Materials Project"}], "energy_above_that_mixture_meV_per_atom": 86}, "notes_on_the_results": {"notes": ["Through its 6 F, Na shares a face with 1 Sb, and corners with 3 Sb. Through its 6 F, Sb1 shares corners with 6 Na. Through its 6 F, Sb2 shares faces with 2 Na. That count leaves out Cs.", "Another structure of this formula, one from the Materials Project in space group Fm-3m, lies 22 meV per atom below the crystal. That structure has a formation energy of −2.797 eV per atom and 18.7 Å³ per atom, and is listed with 10 atoms in its primitive cell. On its own mesh of k-points, that structure's gap is 4.6 eV in r²SCAN.", "No moments survive from a start with parallel spins.", "The band gap is indirect, from a point near k = (0.26, 0.26, 0) to Γ. The least direct gap lies at Γ. Here k is in the reciprocal axes of the conventional cell."]}, "run_times": {"relaxation_and_ground_state": ["The learned potential PET-MAD, first guess at the structure, which DFT may not use (20 atoms): 8 s on 4 vCPUs (AMD EPYC).", "r²SCAN single point, 3 runs (20 atoms): from 10 s (25 k-points) to 23 s (108 k-points) on 4 vCPUs (Intel Xeon), summing to 52 s.", "r²SCAN relaxation (20 atoms, 36 k-points, 5 steps): 6 s on 16 vCPUs (Intel Xeon).", "r²SCAN single point with band energies (20 atoms, 36 k-points, bands at 40 k-points): 13 s on 16 vCPUs (Intel Xeon).", "r²SCAN single point with band energies (20 atoms, 36 k-points, bands at 12 k-points): 14 s on 4 vCPUs (Intel Xeon).", "r²SCAN+SOC single point with band energies, 2 runs (20 atoms, 25 k-points): 14 s (bands at 10 k-points) and 19 s (with a search for the band edges over many further k-points) on 16 vCPUs (Intel Xeon).", "Together these used 19 vCPU-minutes."]}}